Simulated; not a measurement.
{"formula": "Y3RuO7", "space_group": "Amm2", "property": "Mössbauer parameters", "of": {"nucleus": "99Ru"}, "method": {"name": "r²SCAN", "program": "dft", "known_error": "In our tests its isomer shifts missed 11 measured ones by 0.06 mm/s on average, of a range of 1.9."}, "notes": ["The parameters are for atoms at rest. Velocities are for the γ ray of 89.4 keV. The coupling is eQVzz, for the excited level's tabulated quadrupole moment Q of +231 mb (Stone, IAEA, INDC(NDS)-0833, 2021).", "The hyperfine field rests on the calculated magnetic order, leaves out its orbital and dipolar parts, which can be as large, and isn't given as a value. In our tests on two oxides, with parallel spins, it was 0.9 and 2.9 times the measured one.", "The isomer shift is against Ru metal, from the density at the nucleus by a straight line that is fitted to the measured shifts of 11 sites. Four of those are complex ions, which we calculated in salts of our own choice. We haven't compared this nucleus's calculated couplings with measured ones.", "The gradients are those of the magnetic state, whose order, uneven filling of the orbitals or slight distortion can give a site a gradient or an asymmetry that the structure's symmetry forbids.", "The gradient at Ru depends on how its open d shell is filled, which spin–orbit coupling, left out here, can change. In our tests on four salts of Fe with nearly degenerate d orbitals, the splittings were mostly 1.6 to 3 times too large.", "The remaining notes are on the crystal's structure and ground state.", "r²SCAN can choose the wrong magnetic order, or give one to a crystal that really has none."], "caution": "The crystal's structure or ground state is in some doubt; see the notes after the results.", "values": {"sites": {"Ru": {"isomer_shift_mm_per_s": 0.1, "quadrupole_coupling_mm_per_s": 0.48, "Vzz_1e21_V_per_m2": 6.23, "asymmetry": 0.34, "Vzz_axis": "along a", "contact_hyperfine_field_T": null}}}, "structure": {"cell": {"a": 7.319, "b": 10.437, "c": 7.344}, "sites": [["Y", "4c", 0.2477, 0, 0], ["Y", "4d", 0, 0.2228, 0.3244], ["Y", "4e", 0.5, 0.2297, 0.7377], ["Ru", "4c", 0.2514, 0, 0.5339], ["O", "2a", 0, 0, 0.4536], ["O", "2b", 0.5, 0, 0.6233], ["O", "4d", 0, 0.1344, 0.0525], ["O", "4e", 0.5, 0.1326, 0.0079], ["O", "8f", 0.2139, 0.1274, 0.7287], ["O", "8f", 0.289, 0.1305, 0.3552]], "relaxed_in": "r²SCAN", "starting_structure": "a guess, made by putting other elements into another crystal's structure, and relaxing or resizing it with learned potentials"}, "ground_state": {"method": "r²SCAN", "program": "dft", "energy_above_hull_meV_per_atom": 0, "magnetic_order": "antiferromagnetic"}, "notes_on_the_results": {"notes": ["At Ru the calculation gives a contact hyperfine field of size 50.0 T.", "By Löwdin's projections, Ru's d orbitals hold 5.94 electrons, and dxy + dx²−y² − (dxz + dyz)/2 − dz² is +0.04, with z along the axis of Vzz. These counts move charge from anions to cations, so they compare only between sites with like neighbours, and to about 0.03 electron. A positive imbalance makes Vzz more positive, but uneven p orbitals, which aren't counted, often outweigh it.", "The remaining notes are on the crystal's structure and ground state.", "The crystal's relaxation began in space group Cmcm with 22 atoms in the primitive cell, and didn't keep that symmetry.", "The pattern of the opposed spins is in doubt, since the order that was lowest in rougher runs seems to lack a change of structure by which the ground state gained.", "Without a U, the gap in r²SCAN of a compound with moments on an open d shell can be several times too narrow.", "The ground state leaves out spin–orbit coupling, which is strong on Ru, and can change or remove the moments, and with them the order and any gap."]}, "run_times": {"this_property": ["r²SCAN single point with electric field gradients (44 atoms, 96 k-points, spin-polarised): 4.9 min on 16 vCPUs (AMD EPYC).", "r²SCAN single point (44 atoms, 96 k-points, spin-polarised): 8.5 min on 16 vCPUs (AMD EPYC).", "Together these used 3.6 vCPU-hours."]}}